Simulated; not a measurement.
{"formula": "Ni8Rh6Zn", "space_group": "P-1", "property": "electric field gradients and quadrupole couplings", "method": {"name": "r²SCAN", "program": "our DFT code", "known_error": "In our tests on 74 crystals, none a known magnet or with a U, 83 quadrupole couplings lay typically 10% from the measured ones, but small ones can be far off, and in four salts with nearly degenerate d orbitals Fe's Mössbauer splittings were mostly 1.6 to 3 times too large."}, "notes": ["The gradients are for atoms at rest. Vzz is the tensor's principal value of largest size. A coupling is the size of eQVzz/h, for the isotope's tabulated quadrupole moment Q (Stone, IAEA, INDC(NDS)-0833, 2021). A site's number counts its element's sites in the structure's order.", "The gradient at Ni1, Ni2, Ni3 and Ni4 is less sure than the known error says. In our repeats of gradients over 0.3 × 10²¹ V/m² that passed our other checks, our DFT code's and VASP's sizes differed by over a quarter at 17 of 48 sites of Ni and 12 of 44 of Ir, against 4% of all others.", "The gradients are those of the magnetic state, whose order, uneven filling of the orbitals or slight distortion can give a site a gradient or an asymmetry that the structure's symmetry forbids. Where it makes a site's atoms differ, the largest is given. An NQR line leaves out the hyperfine field of that order, which would split it.", "The remaining notes are on the crystal's structure and ground state.", "r²SCAN can give a metal moments that are too large, or that the real one lacks, and can choose the wrong order."], "caution": "Some of these results are doubtful; see the notes after them.", "structure": {"cell": {"a": 4.517, "b": 6.807, "c": 6.803, "alpha": 73.18, "beta": 71.26, "gamma": 70.91}, "sites": [["Ni", "2i", -0.0011, 0.6683, 0.6682], ["Ni", "2i", 0.3975, 0.201, 0.0043], ["Ni", "2i", 0.4, 0.5312, 0.3363], ["Ni", "2i", 0.4021, 0.8626, 0.6665], ["Rh", "2i", 0.2017, 0.2734, 0.6595], ["Rh", "2i", 0.2048, 0.599, 0.997], ["Rh", "2i", 0.2088, 0.9348, 0.3318], ["Zn", "1a", 0, 0, 0]], "relaxed_in": "r²SCAN", "starting_structure": "a calculated one from the Alexandria database"}, "values": {"sites": {"Ni1": {"Vzz_1e21_V_per_m2": 2.38, "asymmetry": 0.8, "isotope": "61Ni", "quadrupole_coupling_size_MHz": 9.31, "highest_NQR_line_MHz": 5.13}, "Ni2": {"Vzz_1e21_V_per_m2": -1.84, "asymmetry": 0.1, "isotope": "61Ni", "quadrupole_coupling_size_MHz": 7.21, "highest_NQR_line_MHz": 3.61}, "Ni3": {"Vzz_1e21_V_per_m2": 1.94, "asymmetry": 0.15, "isotope": "61Ni", "quadrupole_coupling_size_MHz": 7.59, "highest_NQR_line_MHz": 3.81}, "Ni4": {"Vzz_1e21_V_per_m2": -1.53, "asymmetry": 0.95, "isotope": "61Ni", "quadrupole_coupling_size_MHz": 5.98, "highest_NQR_line_MHz": 3.41}, "Rh1": {"Vzz_1e21_V_per_m2": -0.94, "asymmetry": 0.52}, "Rh2": {"Vzz_1e21_V_per_m2": 1.3, "asymmetry": 0.79}, "Rh3": {"Vzz_1e21_V_per_m2": -1.73, "asymmetry": 0.58}, "Zn": {"Vzz_1e21_V_per_m2": 2.08, "asymmetry": 0.33, "Vzz_axis": "at 80° to its shortest bond (to Rh)", "isotope": "67Zn", "quadrupole_coupling_size_MHz": 6.14, "highest_NQR_line_MHz": 1.81}}}, "ground_state": {"method": "r²SCAN", "program": "our DFT code", "energy_above_hull_meV_per_atom": 35, "magnetic_order": "ferromagnetic"}, "notes_on_the_results": {"notes": ["At Ni1, Ni2, Ni3, Ni4, Rh1, Rh2 and Rh3, a coarser mesh of k-points may change the gradient by up to a quarter, or by 0.04 × 10²¹ V/m² where it is small.", "Where the asymmetry is near 1, Vzz's sign and axis say little.", "The remaining notes are on the crystal's structure and ground state.", "The ground state leaves out spin–orbit coupling, which is strong on Rh, and can change or remove the moments, and with them the order and any gap."]}, "run_times": {"this_property": ["Our DFT code, r²SCAN single point with electric field gradients, 2 runs (15 atoms, spin-polarised): 3.4 min (540 k-points) and 6.4 min (1,056 k-points) on 16 vCPUs (Intel Xeon)."]}}